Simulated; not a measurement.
{"material": "amorphous SiO₂/largely crystalline HfO₂ with an oxide layer of 75% P and 25% In", "family": "dipole layers between amorphous silica and largely crystalline hafnia", "design": {"dopant": "P", "codopant": "In", "share": 25}, "added_cations_1e14_per_cm2": {"In": 1.81, "P": 5.44}, "method": "Learned potentials made this structure. NEP89 quenched the two films, and PET-MAD relaxed them, and then, with every mass set to 25 u, melted the middle of the stack at 5000 K, held it at 3200 K for 4.5 ps, cooled it to 1400 K in 9 ps and then to 100 K, and relaxed it. r²SCAN at 500 eV (PAW, Γ point, dipole correction) then relaxed it for up to 12 steps, towards 0.12 eV/Å. Atoms tagged 0 stayed where the potentials put them, and those tagged 2 moved as one body. The undoped stacks' and crystalline oxides' values were calculated beforehand in the DFT code, with the same PAW files. A threshold shift is the vacuum step of a blank, which is the same stack with a layer of HfO₂, less this stack's. In trials with P alone, no chain of bonds joined the silica to the hafnia in 3 of 16 cells. The shift of such a cell is that of two separate faces with the oxide between them, and not of a bonded gate stack.", "check_against_measurements": "This method missed its check: for six elements, differences between mean shifts were 0.32 V off, where 0.25 was allowed and predicting no change gives 0.44. That supports a large change's direction, and not its size. The other quantities are unchecked. No measured shift was compared for In. No measured shift was compared for P.", "limits": "There is no silicon channel, gate metal or fixed charge, and the layer was put at the interface by hand. The potentials have no explicit long-range electrostatics. PET-MAD's energies favour large dipoles more than r²SCAN's do, so it probably exaggerates differences between layers. The slab's free faces can set its gap. The melt's height is fixed by an assumed volume for each oxide, which the added thickness mostly repeats.", "note": "This is one small glass. Its step scatters from glass to glass by 0.6 to 1.2 V, depending on the layer, so only the mean of many is a prediction. A state's shares are as the DFT code divides it among the atoms, and another division would give other shares.", "zero_of_the_shifts": "The blank only adds HfO₂ to HfO₂, which should shift nothing, yet its vacuum step lies 0.26 ± 0.05 V from that of the stack with no layer, for an unknown cause. So the zero of these shifts is unsure by about that much, and those from the blank were mostly more negative than the measured ones.", "threshold_shift_of_all_cells_V": {"mean": -0.354, "standard_error": 0.098, "cells": 124, "mean_from_the_stack_with_no_layer": -0.081}, "r2SCAN": {"vacuum_step_hafnia_less_silica_eV": -1.937, "slab_gap_eV": 3.095, "highest_filled_state_shares": {"O": 0.95, "Si": 0.0, "Hf": 0.01, "P": 0.03, "In": 0.01}, "lowest_empty_state_shares": {"O": 0.48, "Si": 0.0, "Hf": 0.36, "P": 0.02, "In": 0.14}, "threshold_shift_V": 0.647, "largest_force_left_eV_per_angstrom": 0.088, "dopants": {"In": {"effective_coordination_number": 4.96, "oxygen_bond_angstrom": 2.135, "share_of_its_oxygens_on_Si": 0.0, "share_of_its_oxygens_on_Hf": 0.4}, "P": {"effective_coordination_number": 3.84, "oxygen_bond_angstrom": 1.537, "share_of_its_oxygens_on_Si": 0.05, "share_of_its_oxygens_on_Hf": 0.55}}, "Si_O_Si_bridges": 47, "oxygens_on_one_Si": 2, "O_O_bonds": 0}, "structure_from_the_learned_potentials": {"cell_angstrom": [10.5, 10.5, 30.0], "elements": "O Si O Si O O O Si Si Si Si O O O O O O O Si O O O O O O O O Si Si O O O Si Si Si Si O O O O O Si O Si Si O O Si O O O Si Si Si O O Si O O O O O O O O O O Si Si O O Si O O O Hf Hf O O O O Hf Hf O O Hf O O O Hf Hf O Hf O O O O O O Hf Hf Hf O Hf Hf O O O O O O O O O Hf Hf Hf O O O O Hf Hf O O O Hf O O Hf O Hf Hf O Hf O O O O Hf O O O O O O O O O O O O O P O P O P O O O In P P O P In O O O", "tags": "00011100100010000111001100100010110000110000111000011111110011111011111012211122112222122111112111222211121111111112222122222211112121212212222211111111111111111111111111", "positions_angstrom": [[5.39, 8.342, 5.792], [2.246, 3.444, 5.876], [2.34, 6.485, 7.86], [2.33, 8.988, 11.495], [9.078, 5.183, 10.647], [6.137, 9.348, 12.765], [1.194, 2.421, 5.158], [0.856, 8.887, 6.374], [7.794, 4.377, 10.074], [4.861, 2.137, 6.491], [2.404, 6.354, 6.231], [0.125, 1.775, 7.484], [9.61, 9.52, 10.33], [1.341, 10.381, 5.937], [5.27, 7.155, 8.108], [6.27, 3.005, 6.502], [5.158, 4.375, 8.351], [3.263, 3.744, 9.872], [1.666, 1.361, 11.186], [5.602, 6.833, 12.475], [3.773, 2.955, 5.584], [7.704, 4.504, 8.386], [8.752, 9.904, 12.746], [3.952, 4.784, 12.107], [3.962, 6.274, 5.862], [1.108, 8.76, 7.972], [2.366, 8.085, 10.138], [6.443, 4.4, 7.355], [5.823, 9.786, 6.406], [7.312, 9.922, 5.817], [7.27, 0.273, 10.073], [1.628, 7.661, 5.636], [5.506, 5.248, 12.267], [6.874, 1.685, 10.75], [0.986, 2.712, 8.464], [5.941, 8.342, 8.963], [6.418, 5.698, 6.363], [5.719, 9.681, 8.035], [2.634, 0.062, 11.219], [0.835, 8.924, 12.18], [4.353, 1.982, 8.042], [0.433, 1.247, 5.98], [5.031, 0.62, 5.932], [8.786, 10.09, 6.37], [10.086, 9.94, 11.831], [5.237, 8.456, 10.405], [3.575, 8.488, 12.412], [1.553, 7.498, 8.874], [9.752, 8.802, 6.107], [9.444, 0.815, 5.518], [1.853, 4.984, 5.541], [2.705, 4.058, 11.355], [0.121, 5.166, 10.13], [5.148, 8.315, 12.019], [0.227, 0.931, 11.789], [2.294, 2.624, 12.004], [7.263, 10.475, 13.1], [5.453, 2.333, 10.294], [0.121, 3.906, 9.111], [8.699, 10.322, 7.985], [7.547, 8.285, 9.22], [6.495, 4.853, 11.022], [5.942, 4.595, 13.746], [0.322, 6.61, 9.436], [1.522, 1.748, 9.627], [2.088, 3.343, 7.475], [1.352, 4.963, 11.205], [8.312, 9.724, 9.409], [4.556, 3.106, 9.174], [7.983, 2.794, 10.365], [4.896, 5.37, 15.986], [5.295, 6.881, 6.506], [5.884, 7.56, 21.1], [7.814, 0.55, 24.837], [7.486, 9.3, 23.024], [4.827, 5.714, 20.712], [7.872, 0.601, 19.608], [8.363, 6.163, 20.134], [10.255, 0.555, 24.786], [4.957, 9.307, 22.828], [10.332, 0.843, 14.94], [10.424, 3.123, 17.519], [1.124, 4.05, 23.313], [2.563, 4.049, 24.839], [5.004, 7.555, 24.786], [8.96, 5.8, 24.413], [9.189, 0.688, 20.996], [7.814, 4.05, 24.842], [2.237, 2.3, 23.025], [10.364, 2.482, 20.751], [7.17, 7.528, 19.428], [1.645, 6.655, 16.81], [7.601, 4.118, 19.636], [6.374, 0.586, 21.114], [2.564, 0.549, 24.839], [0.374, 3.311, 15.522], [3.826, 0.544, 20.565], [1.076, 0.649, 21.125], [7.486, 2.302, 23.026], [3.708, 5.8, 24.414], [3.709, 9.299, 24.413], [6.374, 4.052, 23.314], [6.626, 2.299, 19.203], [10.319, 5.691, 20.545], [10.439, 9.343, 20.656], [2.236, 9.3, 23.025], [0.557, 7.484, 21.221], [0.964, 4.167, 21.305], [9.172, 2.29, 19.014], [8.934, 3.928, 21.057], [0.31, 10.012, 18.834], [3.649, 3.978, 20.445], [6.136, 3.989, 21.165], [2.78, 4.447, 18.082], [5.134, 2.105, 20.625], [1.123, 0.55, 23.314], [8.96, 2.301, 24.414], [10.255, 4.056, 24.783], [10.209, 2.307, 22.829], [6.072, 5.614, 19.172], [7.815, 7.55, 24.838], [1.124, 7.55, 23.311], [8.959, 9.3, 24.413], [2.564, 7.549, 24.837], [10.208, 9.31, 22.827], [10.208, 5.809, 22.828], [4.151, 9.074, 20.716], [4.621, 8.093, 16.867], [8.118, 0.195, 17.568], [6.997, 1.305, 16.295], [2.236, 5.799, 23.024], [2.096, 0.476, 19.185], [6.374, 7.55, 23.313], [2.292, 9.122, 20.219], [6.373, 0.55, 23.312], [3.99, 2.291, 18.745], [7.487, 5.8, 23.027], [10.255, 7.555, 24.784], [3.708, 6.918, 19.635], [3.709, 2.299, 24.415], [4.959, 2.306, 22.83], [5.004, 4.054, 24.786], [5.005, 0.552, 24.785], [4.958, 5.809, 22.829], [10.47, 7.167, 18.675], [5.48, 0.024, 16.852], [5.435, 9.161, 18.977], [10.42, 8.436, 16.443], [6.211, 3.209, 15.802], [3.305, 9.98, 17.863], [8.133, 4.584, 17.657], [7.406, 5.481, 15.494], [7.615, 7.101, 17.426], [8.194, 5.843, 16.812], [0.05, 4.522, 18.901], [4.696, 9.439, 17.573], [6.831, 1.335, 12.322], [9.841, 2.319, 14.886], [7.223, 0.352, 14.67], [1.744, 2.596, 19.549], [1.025, 1.468, 17.525], [3.588, 6.361, 17.53], [6.009, 4.631, 15.298], [3.01, 3.404, 19.14], [9.144, 2.75, 13.672], [0.271, 7.169, 17.197], [10.177, 10.438, 16.829], [8.382, 9.024, 19.907], [8.849, 2.32, 16.234], [9.698, 6.076, 16.454]]}, "structure_after_r2SCAN": {"cell_angstrom": [10.5, 10.5, 30.0], "elements": "O Si O Si O O O Si Si Si Si O O O O O O O Si O O O O O O O O Si Si O O O Si Si Si Si O O O O O Si O Si Si O O Si O O O Si Si Si O O Si O O O O O O O O O O Si Si O O Si O O O Hf Hf O O O O Hf Hf O O Hf O O O Hf Hf O Hf O O O O O O Hf Hf Hf O Hf Hf O O O O O O O O O Hf Hf Hf O O O O Hf Hf O O O Hf O O Hf O Hf Hf O Hf O O O O Hf O O O O O O O O O O O O O P O P O P O O O In P P O P In O O O", "tags": "00011100100010000111001100100010110000110000111000011111110011111011111012211122112222122111112111222211121111111112222122222211112121212212222211111111111111111111111111", "positions_angstrom": [[5.39, 8.342, 5.792], [2.246, 3.444, 5.876], [2.34, 6.485, 7.86], [2.352, 8.972, 11.486], [9.083, 5.172, 10.653], [6.154, 9.304, 12.761], [1.194, 2.421, 5.158], [0.856, 8.887, 6.374], [7.808, 4.369, 10.054], [4.861, 2.137, 6.491], [2.404, 6.354, 6.231], [0.125, 1.775, 7.484], [9.646, 9.47, 10.282], [1.341, 10.381, 5.937], [5.27, 7.155, 8.108], [6.27, 3.005, 6.502], [5.158, 4.375, 8.351], [3.27, 3.74, 9.869], [1.685, 1.338, 11.155], [5.597, 6.794, 12.467], [3.773, 2.955, 5.584], [7.704, 4.504, 8.386], [8.76, 9.85, 12.664], [3.961, 4.755, 12.103], [3.962, 6.274, 5.862], [1.108, 8.76, 7.972], [2.386, 8.07, 10.131], [6.443, 4.4, 7.355], [5.823, 9.786, 6.406], [7.312, 9.922, 5.817], [7.298, 0.258, 10.07], [1.628, 7.661, 5.636], [5.518, 5.22, 12.189], [6.884, 1.673, 10.731], [0.986, 2.712, 8.464], [5.941, 8.342, 8.963], [6.418, 5.698, 6.363], [5.719, 9.681, 8.035], [2.658, 0.043, 11.198], [0.857, 8.899, 12.166], [4.353, 1.982, 8.042], [0.433, 1.247, 5.98], [5.031, 0.62, 5.932], [8.786, 10.09, 6.37], [10.111, 9.9, 11.78], [5.241, 8.442, 10.407], [3.586, 8.472, 12.418], [1.553, 7.498, 8.874], [9.752, 8.802, 6.107], [9.444, 0.815, 5.518], [1.853, 4.984, 5.541], [2.706, 4.038, 11.35], [0.125, 5.162, 10.134], [5.154, 8.283, 12.017], [0.239, 0.893, 11.719], [2.302, 2.596, 11.991], [7.287, 10.437, 13.038], [5.463, 2.325, 10.284], [0.121, 3.906, 9.111], [8.699, 10.322, 7.985], [7.546, 8.272, 9.212], [6.479, 4.872, 10.924], [6.08, 4.475, 13.571], [0.328, 6.606, 9.443], [1.555, 1.746, 9.606], [2.088, 3.343, 7.475], [1.354, 4.943, 11.208], [8.326, 9.701, 9.398], [4.563, 3.102, 9.171], [7.989, 2.789, 10.36], [5.124, 5.288, 15.793], [5.295, 6.881, 6.506], [6.179, 7.354, 20.808], [8.127, 0.357, 24.524], [7.798, 9.107, 22.71], [5.142, 5.514, 20.399], [8.187, 0.417, 19.337], [8.652, 5.977, 19.83], [10.567, 0.362, 24.473], [5.27, 9.113, 22.514], [10.496, 0.755, 14.645], [10.65, 3.021, 17.209], [1.436, 3.857, 22.999], [2.876, 3.856, 24.526], [5.317, 7.362, 24.472], [9.272, 5.607, 24.099], [9.52, 0.513, 20.696], [8.126, 3.857, 24.528], [2.549, 2.107, 22.712], [10.664, 2.302, 20.45], [7.468, 7.363, 19.148], [1.891, 6.514, 16.513], [7.921, 3.934, 19.33], [6.695, 0.448, 20.805], [2.876, 0.356, 24.525], [0.515, 3.219, 15.21], [4.141, 0.325, 20.249], [1.399, 0.476, 20.823], [7.799, 2.108, 22.712], [4.021, 5.606, 24.1], [4.022, 9.105, 24.099], [6.686, 3.858, 23.001], [6.875, 2.097, 18.792], [10.612, 5.516, 20.257], [10.774, 9.147, 20.324], [2.548, 9.107, 22.711], [0.871, 7.288, 20.919], [1.272, 3.992, 20.998], [9.411, 2.189, 18.744], [9.245, 3.765, 20.767], [0.581, 9.905, 18.518], [3.984, 3.763, 20.108], [6.455, 3.772, 20.841], [3.06, 4.272, 17.787], [5.423, 1.908, 20.271], [1.435, 0.357, 23.0], [9.272, 2.108, 24.101], [10.567, 3.862, 24.47], [10.521, 2.114, 22.515], [6.374, 5.43, 18.867], [8.127, 7.357, 24.525], [1.436, 7.357, 22.997], [9.272, 9.107, 24.1], [2.876, 7.356, 24.524], [10.52, 9.116, 22.514], [10.52, 5.616, 22.514], [4.373, 8.852, 20.43], [4.888, 7.937, 16.573], [8.393, 0.029, 17.326], [7.174, 1.253, 16.228], [2.549, 5.606, 22.711], [2.377, 0.336, 18.866], [6.686, 7.357, 23.0], [2.517, 8.949, 19.909], [6.685, 0.356, 22.999], [4.211, 2.064, 18.403], [7.799, 5.606, 22.713], [10.567, 7.362, 24.47], [3.981, 6.735, 19.376], [4.021, 2.106, 24.101], [5.271, 2.113, 22.517], [5.316, 3.861, 24.472], [5.317, 0.359, 24.472], [5.27, 5.616, 22.516], [10.701, 7.063, 18.346], [5.71, -0.106, 16.691], [5.668, 8.939, 18.722], [10.726, 8.345, 16.114], [6.415, 3.133, 15.655], [3.528, 9.756, 17.589], [8.476, 4.476, 17.366], [7.629, 5.362, 15.232], [7.876, 6.974, 17.152], [8.464, 5.736, 16.512], [0.369, 4.392, 18.597], [4.94, 9.256, 17.318], [6.821, 1.302, 12.296], [9.965, 2.217, 14.616], [7.332, 0.32, 14.598], [2.032, 2.429, 19.288], [1.267, 1.377, 17.23], [3.819, 6.231, 17.252], [6.215, 4.53, 15.106], [3.282, 3.215, 18.822], [9.212, 2.657, 13.445], [0.526, 7.07, 16.872], [10.409, 10.334, 16.525], [8.69, 8.845, 19.633], [9.04, 2.197, 16.005], [9.945, 6.007, 16.102]]}, "run_times": ["melt and quench of 2 cells with the learned potential PET-MAD, 64 runs (170 atoms): 2,141 to 4,055 s each on 4 vCPUs (AMD EPYC, Intel Xeon).", "r²SCAN relaxation, 128 runs (170 atoms): 120 to 1,456 s each on 16 vCPUs (AMD EPYC, Intel Xeon).", "HSE06 single point, 4 runs (170 atoms): 403 to 1,291 s each on 16 vCPUs (AMD EPYC, Intel Xeon)."]}